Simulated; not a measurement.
{"property": "core-level binding energies and their shifts (XPS)", "surface": "amorphous Si₂N₂O with 1.7 NH₂, 3.4 OH and 3.4 NH per nm²", "species": "WF6 (tungsten hexafluoride), adsorbed whole. Its W is bonded to 1 O of the surface. It accepts 4 hydrogen bonds. Within the slab 1 O–H bond opened and 1 N–H bond formed.", "slab": "The slab was cut from a glass that learned NEP potentials quenched from the melt, and that r²SCAN+rVV10 relaxed to zero stress. Its lower part is held, and the cut bonds there are capped with H. The learned PET-MAD-S 1.6 annealed both the glass and the slab's top, and r²SCAN+rVV10 then chose among several forms. Here its cell has 38 N, 18 O, 35 Si, 24 H, W and 6 F in all, on 1.18 nm², which makes 0.85 of the added species per nm². This is one patch of 1.2 nm² of one glass, whose sites differ from each other and from other patches'. Its top has tetrahedra that share an edge, which may be unusually reactive. The clean face is metastable, as a rearranged form of a slab of 115 atoms lies about 2.6 eV lower in r²SCAN+rVV10.", "definition": "A binding energy is the energy that takes one electron out of that atom's core shell, with the other electrons relaxed and the nuclei held, as in the main line of an X-ray photoelectron spectrum (XPS). It counts from the clean face's vacuum level, with the substrate's own lines held where they are on the clean face, as spectra are aligned in practice. A measured spectrum counts from the sample's Fermi level, and so lies several eV lower, so it's the distances between the lines here, the substrate's included, that compare with one. A shift is this line less the other, so that a positive one is a higher binding energy. Its initial-state part is the change in the depth of the shell's Kohn–Sham level without a hole, and its final-state part is the rest, which is negative where the hole is better screened. Satellites, multiplets and vibrations are left out.", "method": "Plane-wave PAW DFT in VASP 6.6.1, in r²SCAN, HSE06 and PBEsol, all on that one structure, with a cutoff of 450 eV, real-space projectors, Gaussian smearing of 0.05 eV, the Γ point, and the Coulomb kernel cut off across the vacuum. The PAW files are N_GW, O, Si_GW, H, W_sv_GW and F. Each energy is the difference of two self-consistent total energies, with and without the hole (ΔSCF). The hole is spherical and has no spin, and the rest of the core is frozen. The runs have no spin. The electron leaves the slab. Our own classical correction turns the thin slab, with a hole in every cell, into a thick solid with one hole. It treats the hole as a charge in a layered dielectric (after Komsa and Pasquarello, Phys. Rev. Lett. 110, 095505, 2013), whose permittivity is the slab's own answer to a field in r²SCAN. With a hole the bands' fillings are held, with few or no empty bands, so VASP's warnings of too few bands and of their order are expected. The energy is minimised until a step gains under 3 meV, or for at most 16 steps (twice, if those still gain over 30), in PBEsol from the ground state's orbitals, and then in each other functional from the last one's. That aims at the state which grows out of the ground state, though where the hole pulls an empty level down, electrons can drift into it. Charges are Bader's, from critic2, and count the hole's own. They're only a rough guide to a shift, since a hole makes its atom's basin swell, and the border between two atoms of one element moves easily. So a species' gain of Bader electrons overstates what the hole draws from the slab, most of all where its atom is bonded to the surface. A bond here is a distance within about 0.4 Å of the sum of two covalent radii.", "scale": "The calculation gives only differences, so each functional is made to match one measured line of each element, which no shift depends on: W 4f7/2 at 31.4 eV from the Fermi level in tungsten (as given by the X-Ray Data Booklet), with HSE06 made to match r²SCAN on a smaller cell of it; F 1s at 694.31 eV in HF gas (as given by Beach, 1985); O 1s at 539.9 eV in H2O gas (as given by Ozaki et al., 2016); N 1s at 405.52 eV in NH3 gas (as given by Jana and Herbert, 2023); Si 2p3/2 at 107.1 eV in SiH4 gas (our estimate from the 107.3 eV that Ozaki et al., 2016 give for Si 2p, which we take for the doublet's centre).", "known_errors": "Our lab check was on OH, water and small molecules on oxides, half of them on TiO₂. r²SCAN missed 14 measured shifts between two lines of one element in one sample by 0.30 eV on average, or 11% of their mean size (HSE06 by 0.31 eV and PBEsol by 0.29 eV), and by 1.1 at most, and had the right sign in 14 of the 14 of 0.2 eV or more. It missed 4 distances between lines of unlike elements by 0.34 eV on average, or 0.16% (HSE06 by 0.26 eV and PBEsol by 0.53 eV), and by 0.5 at most. That met our own marks. It had no case like this one, with such a species on this sort of substrate, so these values' errors may be larger. A transition metal's own line in a compound is less sure: r²SCAN missed 6 measured shifts of Ti, Cr, Fe and Co between gases by 0.45 eV on average, or 18% (HSE06 by 0.30 eV). The scale of W is set in a metallic crystal, and carries over to other materials less well. On such scales r²SCAN's binding energies of gases were off from measurements by -0.1 to +0.1 eV for Sn, -1.2 to -0.3 eV for Ti, -1.1 to -0.3 eV for Cr, +0.3 to +0.4 eV for Fe and +0.2 to +0.9 eV for Co (at most 0.3%), and no other element was tested. A distance between such a line and another element's has that error too, and shifts between like compounds should be surer. On the molecules by which we chose the PAW files, r²SCAN's shifts differed on average from those of all-electron PySCF, whose whole core relaxes, by 0.07 eV for W (1%; 4 molecules; 0.03 eV in the final-state part alone), 0.03 eV for F (3%; 8 molecules; 0.01 eV in the final-state part alone), 0.03 eV for O (2%; 8 molecules; 0.05 eV in the final-state part alone), 0.04 eV for N (1%; 8 molecules; 0.02 eV in the final-state part alone) and 0.18 eV for Si (7%; 6 molecules; 0.11 eV in the final-state part alone). In tests on a few insulators and semiconductors, a line moved by 0.03 eV on average and 0.16 at most with the holes twice as far apart, at the same coverage (21 holes, in PBEsol); by 0.03 eV on average and 0.10 at most with a thicker slab (9 holes, in PBEsol); by 0.01 eV on average and 0.08 at most with a finer k-mesh (15 holes, in PBEsol); by 0.03 eV on average and 0.13 at most with a cutoff of 600 eV and exact projectors (9 holes, in r²SCAN). Between our thin slabs of one compound, the distance of the substrate's own lines from each other varies by up to about 0.4 eV (0.7 in SrTiO₃). No shift of a surface species from a free molecule was checked against measurements, and such a one also has the error of the face's vacuum level. The lines are for this coverage, and include the field of the species in the other cells. In three PBEsol tests outside metals, a quarter of the coverage moved a line by 0.14 to 0.37 eV, or 14 to 27% of the species' change to the vacuum level. A line also depends on its structure: bonds 0.02 Å shorter moved one molecule's Hf 4f by 0.22 eV.", "substrate": {"about": "Its own lines are of a hole on one atom near the clean slab's middle, which is only 5 Å under its outermost atoms, moved by their initial-state shifts to the mean of that element's atoms there.", "binding_energy_eV": {"Si 2p3/2": {"r²SCAN": 106.66, "HSE06": 106.7, "PBEsol": 106.46}, "N 1s": {"r²SCAN": 402.2, "HSE06": 402.26, "PBEsol": 402.29}, "O 1s": {"r²SCAN": 536.35, "HSE06": 536.32, "PBEsol": 536.35}}, "standard_deviation_of_those_atoms'_levels_in_r²SCAN_eV": {"Si": 0.25, "N": 0.28, "O": 0.31}, "electronic_permittivity_in_the_slab's_middle_in_r²SCAN": 3.4, "change_of_the_vacuum_level_from_the_clean_face's_in_r²SCAN_eV": 1.12}, "lines": [{"line": "W 4f7/2", "atom": "W1", "which_is": "W in WF6, bonded to 6 F, and to O of the surface", "atoms_like_it_with_itself": 1, "bond_lengths_ang": {"F": [1.85, 1.87, 1.9, 1.93, 1.97, 1.99], "surface O": [1.85]}, "height_over_the_clean_face's_outermost_heavy_atom_ang": 0.7, "binding_energy_eV": {"r²SCAN": null, "HSE06": null, "PBEsol": null}}, {"line": "F 1s", "atom": "F2", "which_is": "F in WF6, bonded to W", "atoms_like_it_with_itself": 6, "bond_lengths_ang": {"W": [1.87]}, "height_over_the_clean_face's_outermost_heavy_atom_ang": 1.4, "doubt": "Its energy was slow to settle, probably as electrons drifted into a level that the hole pulls down. So every functional's value may include some or all of that transfer, and a measured line may be split, or lie higher. ", "binding_energy_eV": {"r²SCAN": 689.53, "HSE06": 689.59, "PBEsol": 689.51}, "shifts": [{"from": "free WF6's F bonded to W", "eV": {"r²SCAN": -3.87, "HSE06": -3.86, "PBEsol": -3.84}, "initial-state_part_in_r²SCAN_eV": -2.72, "final-state_part_in_r²SCAN_eV": -1.15}], "in_r²SCAN": {"bader_charge_without_and_with_the_hole_e": [-0.59, 0.05], "species'_gain_of_bader_electrons_with_the_hole": 0.23, "range_of_the_like_atoms'_initial-state_shifts_from_this_one_eV": [-0.12, 0.53], "correction_for_the_hole's_images_already_included_eV": 2.94}}, {"line": "O 1s", "atom": "O3", "which_is": "surface O bonded to Si, and to W of the species", "atoms_like_it_with_itself": 1, "bond_lengths_ang": {"Si": [1.64], "species W": [1.85]}, "height_over_the_clean_face's_outermost_heavy_atom_ang": -1.1, "binding_energy_eV": {"r²SCAN": 536.6, "HSE06": 536.65, "PBEsol": 536.57}, "shifts": [{"from": "the substrate's own line", "eV": {"r²SCAN": 0.25, "HSE06": 0.33, "PBEsol": 0.22}, "initial-state_part_in_r²SCAN_eV": 0.58, "final-state_part_in_r²SCAN_eV": -0.33}], "in_r²SCAN": {"bader_charge_without_and_with_the_hole_e": [-1.3, -0.8], "correction_for_the_hole's_images_already_included_eV": 2.75}}, {"line": "N 1s", "atom": "N4", "which_is": "surface N bonded to 3 H and Si", "atoms_like_it_with_itself": 1, "bond_lengths_ang": {"H": [1.02, 1.04, 1.05], "Si": [1.81]}, "hydrogen_bonds": ["donated to F, 1.57 Å from the H", "donated to N, 2.14 Å from the H"], "height_over_the_clean_face's_outermost_heavy_atom_ang": -0.5, "binding_energy_eV": {"r²SCAN": 406.06, "HSE06": 406.16, "PBEsol": 405.88}, "shifts": [{"from": "the substrate's own line", "eV": {"r²SCAN": 3.86, "HSE06": 3.9, "PBEsol": 3.59}, "initial-state_part_in_r²SCAN_eV": 2.85, "final-state_part_in_r²SCAN_eV": 1.01}], "in_r²SCAN": {"bader_charge_without_and_with_the_hole_e": [-1.6, -1.47], "correction_for_the_hole's_images_already_included_eV": 2.7}}], "agreement_of_the_functionals": {"shifts_whose_sign_they_agree_on": 3, "shifts_whose_sign_they_disagree_on": 0, "their_mean_span": "0.15 eV, or 6% of the shifts' mean size"}, "clean_face's_top_atoms'_binding_energies_in_r²SCAN_eV": ["O bonded to H and Si, 1.0 Å deep: 537.09", "O bonded to H and Si, 0.4 Å deep: 537.96", "N bonded to H and 2 Si, 1.9 Å deep: 402.54", "N bonded to H and 2 Si, 1.5 Å deep: 403.23", "N bonded to 2 H and Si, 0.0 Å deep: 403.89", "N bonded to 3 Si, 2.8 Å deep: 402.23", "O bonded to 2 Si, 2.8 Å deep: 536.64"], "structure": {"about": "In Å, with z along the outward normal. The atoms with lines are numbered, and the rest of the species and the slab's nearest atoms follow.", "cell_ang": [[10.922, 0.0, 0.0], [0.068, 10.791, 0.0], [0.0, 0.0, 24.0]], "atoms": ["W1 0.00 0.00 0.00", "F2 -1.72 0.13 0.73", "O3 -0.57 0.06 -1.75", "N4 0.43 -3.80 -1.18", "F -0.36 1.86 0.14", "F -0.78 -1.83 0.03", "F 1.68 0.94 -0.16", "F 1.36 -1.25 -0.68", "F 0.58 -0.41 1.71", "H 1.45 -3.74 -1.12", "H 0.09 -4.70 -0.80", "H 0.05 -3.01 -0.58", "Si -1.43 -0.48 -3.05", "H 2.20 2.48 -0.69", "Si -0.17 -3.62 -2.88", "H 2.95 -0.27 -1.33", "H -1.10 -7.10 -0.35", "O -1.15 -4.89 -3.04", "O 2.63 3.24 -1.13", "N -1.22 0.73 -4.33", "N -0.92 -2.13 -3.38", "N -3.08 -0.42 -2.80", "O 3.72 0.05 -1.81", "N 1.15 -3.45 -3.99", "N -1.42 -6.22 -0.73", "H -3.61 -1.16 -2.35", "H -2.05 -5.78 -0.08", "N 0.99 -0.66 -4.74", "O -1.24 -7.59 -3.05", "H 3.53 5.80 -2.30", "N 3.73 6.76 -2.56", "Si -1.84 -6.24 -2.39", "Si 3.44 3.02 -2.49"]}, "run_times": ["the ground state of a slab in VASP, in PBEsol and then r²SCAN and then HSE06, with its answer to a field (122 atoms): 1,384 s on 16 vCPUs (AMD EPYC).", "a core hole of a slab in VASP, in PBEsol and then r²SCAN and then HSE06, 4 runs (122 atoms): 535 to 1,465 s each on 16 vCPUs (Intel Xeon).", "a core hole of a slab in VASP, in r²SCAN and then HSE06 (122 atoms): 939 s on 16 vCPUs (Intel Xeon)."]}